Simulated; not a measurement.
{"formula": "Cr6Ni16Si7", "space_group": "Fm-3m", "property": "magnetocrystalline anisotropy and orbital moments", "method": {"name": "r²SCAN with spin–orbit coupling, in the projected form, by second variation, summed by tetrahedra, without the spins' canting", "program": "dft", "known_error": "On 20 ferromagnetic metals in our tests, given their measured structures and orders, it had the measured easy direction for 16 and the anisotropy constant within a factor of two for 10, but another order can reverse its sign. r²SCAN has no unique form for spins that can tilt. On 60 random magnets with small cells, in the DFT code but with smearing, older PAW data and coarser k-meshes, the spin–orbit part in its multicollinear form, which we trust less, differed from the projected form's by a median of 21%, and had the other sign for 6."}, "notes": ["These values belong to the calculated collinear order, which may well not be the real one, and another order would have others.", "The anisotropy is for 0 K, and includes the dipolar energy. We haven't tested the orbital moments against measurements.", "An element's sites are numbered as they come in the structure.", "The remaining notes are on the crystal's structure and ground state.", "r²SCAN can give a metal moments that are too large, or that the real one lacks, and can choose the wrong order."], "caution": "Some of these results are doubtful; see the notes after them.", "structure": {"cell": {"a": 11.031}, "sites": [["Cr", "24e", 0.3084, 0, 0], ["Ni", "32f", 0.1174, 0.1174, 0.1174], ["Ni", "32f", 0.3316, 0.3316, 0.3316], ["Si", "4a", 0, 0, 0], ["Si", "24d", 0, 0.25, 0.25]], "relaxed_in": "r²SCAN", "starting_structure": "a calculated one from the Materials Project"}, "values": {"anisotropy_constant_MJ_per_m3": -0.14, "anisotropy_energy_meV_per_magnetic_atom": -0.049, "easy_plane_at_right_angles_to": "c", "direction_is_clear_of_the_k_point_error": true, "field_that_turns_it_out_of_the_plane_T": 1.2, "spin_magnetisation_T": 0.29, "orbital_moments_μB": {"spins along c": {"Cr": -0.004, "Ni1": 0.008, "Ni2": 0.003}, "spins along a": {"Cr": -0.006, "Ni1": 0.009, "Ni2": 0.0}}}, "ground_state": {"method": "r²SCAN", "program": "dft", "energy_above_hull_meV_per_atom": 0, "magnetic_order": "ferrimagnetic"}, "notes_on_the_results": {"notes": ["In the calculated order, spins are opposed in 2/3 of the Cr–Cr pairs at 2.99 Å and in none at 4.23 Å. The real crystal's pattern can be another.", "Spin–orbit coupling is added to the collinear state by second variation. In r²SCAN the spin moments within atomic spheres are Cr 3.28 and −3.31; Ni1 0.17; Ni2 0.05; Si2 −0.01 and −0.04 μB.", "The spins lie in the plane at right angles to c. Along c they cost 0.049 meV per magnetic atom more, so K = −0.141 MJ/m³, to within about 0.010 from the k-points and how they are summed. The order has less symmetry than the crystal, and these directions are for one of its domains.", "In meV per magnetic atom, the energy along a less that along c is made of +0.003 from spin–orbit coupling in second variation with smearing, +0.000 from removing the smearing and −0.052 from the dipolar fields between the atoms (without a sample's shape). Half the change in each element's spin–orbit energy is Cr −0.011, Ni +0.012, Si −0.002. That splits what two elements cause together equally between them, and would add up to the first part if second order were exact. Here the shares add up to +0.000, which is far from it, so they are at best a rough guide to which element causes the anisotropy.", "Orbital moments are means over a site's atoms, projected on orthogonalised (Löwdin) atomic orbitals, in second variation, and positive where parallel to the atom's spin.", "As a magnet it has no easy axis, and so no magnetic hardness.", "The elements' parts nearly cancel, so second variation may be far off a self-consistent result.", "The dipolar part is summed over the spin density of the run without spin–orbit coupling. It leaves out each atom's field on itself, taking an atom to be all the points that lie nearest to it. With touching spheres as the atoms, it would be −0.053 meV per magnetic atom, in place of −0.052.", "In its projected form, r²SCAN sees the spin density only along the direction that is being tested, so a tilt of the spins away from that direction has no exchange field. Symmetry lets the spins cant when they lie along some of these directions. The projected form leaves out the energy of that canting, which can exceed the whole anisotropy, and reverse its sign.", "By the DFT code's own check, second variation's spin–orbit part may be off even in sign, through terms of higher order in the coupling or too coarse a k-mesh.", "The finest k-mesh has 1,000 points. The directions' energies are summed on it by tetrahedra, which have no smearing but converge more slowly with the k-mesh. The density, the spin and orbital moments and the elements' shares have a Gaussian smearing of 0.1 eV. The PAW data and the cutoff, of 528 eV, are the defaults of the DFT code.", "The remaining notes are on the crystal's structure and ground state.", "A non-collinear magnetic order, of which none was calculated, is likely to be lower.", "In its magnetic order, a distortion shifts atoms by up to 0.03 Å, which is averaged out in the structure that is given."]}, "run_times": {"this_property": ["r²SCAN single point (29 atoms, 5×5×5 k-mesh, spin-polarised): 24 s on 8 vCPUs (Intel Xeon).", "NumPy and SciPy, dipolar sum over the spin density: 13 s on 8 vCPUs (Intel Xeon).", "r²SCAN single point with force-theorem magnetic anisotropy, continued from the converged state (29 atoms, 5×5×5 k-mesh, 10×10×10 k-mesh for the non-self-consistent bands, spin-polarised): 4.6 min on 8 vCPUs (Intel Xeon).", "Together these used 42 vCPU-minutes."]}}